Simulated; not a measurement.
{"formula": "MgCd2S3", "space_group": "Cmc2_1", "property": "refractive index and optical absorption", "method": {"name": "r²SCAN by independent particles, moved to HSE06's gap, without excitons, local fields, phonons or spin–orbit coupling", "program": "dft", "known_error": "In our tests on 54 crystals with direct gaps over 1.2 eV, it missed the refractive index measured below the gap by 3% on average, while Abbe numbers were about a quarter too high, and absorption near the edge was often only half the measured."}, "notes": ["The onsets share the error of HSE06's gap. In our tests on 150 semiconductors to which it gave 1 to 4 eV, HSE06 missed the measured gap by 0.3 eV on average, and was up to about 1 eV too narrow in ionic ones.", "The remaining notes are on the crystal's structure and ground state.", "The gap in r²SCAN is typically 20 to 30% too narrow, by our tests."], "values": {"refractive_index_at_long_wavelengths": 2.17, "electronic_permittivity": 4.69, "refractive_index_at_589_nm": 2.27, "refractive_index_at_589_nm_by_polarisation": {"along a": 2.26, "along b": 2.27, "along c": 2.27}, "birefringence_at_long_wavelengths": 0.007, "birefringence_at_589_nm": 0.01, "abbe_number": 14, "onset_of_direct_absorption_at_1_per_μm_eV": 2.96, "onset_above_band_gap_eV": 0.02, "onset_of_direct_absorption_at_10_per_μm_eV": 4.03, "direct_absorption_at_589_nm_per_μm": 0, "efficiency_of_an_ideal_solar_cell_0.5_μm_thick_by_direct_absorption_percent": 5.0}, "structure": {"cell": {"a": 12.341, "b": 7.125, "c": 6.669}, "sites": [["Mg", "4a", 0, 0.1645, 0], ["Cd", "8b", 0.1652, 0.3313, 0.4989], ["S", "4a", 0, 0.1559, 0.3675], ["S", "8b", 0.1617, 0.3289, 0.8817]], "relaxed_in": "r²SCAN", "starting_structure": "a calculated one from the Alexandria database"}, "ground_state": {"method": "r²SCAN", "program": "dft", "energy_above_hull_meV_per_atom": 8, "magnetic_order": "none"}, "notes_on_the_results": {"notes": ["Every transition is moved up by 0.53 eV, which makes the least direct gap 2.94 eV, as in HSE06. That is also its band gap.", "The transition across r²SCAN's least direct gap, at Γ, is allowed: its Kane energy 2|p|²/m is 8.80 eV, as a mean over polarisations (8.5 along a, 8.5 along b and 9.3 along c). That is summed over the 3 transitions within about 0.03 eV of the lowest.", "The polarisations' onsets lie close together: their spread, from where one reaches 1 per μm to where all do, is 0.02 eV.", "Up to 10 eV, the mean ε₂, smoothed, has peaks of 7.7 at 7.5 eV and 7.7 at 8.8 eV.", "Sunlight (AM1.5G) offers 2.2 mA/cm² above the band gap of 2.94 eV, of which a film 500 nm thick on a mirror, with no reflection at its front, absorbs 2.1. With only the radiative loss of a perfect absorber with that gap, a film's efficiency would be 5.0%."]}, "run_times": {"this_property": ["HSE06 single point with band energies (12 atoms, 36 k-points, bands at 2 k-points): 33 s on 16 vCPUs (AMD EPYC).", "r²SCAN single point with independent-particle optics, 2 runs (12 atoms, 72 k-points): 11 s (1 k-point for the optics, 22 empty bands) and 4.6 min (54 empty bands) on 4 vCPUs (AMD EPYC).", "Together these used 28 vCPU-minutes."]}}